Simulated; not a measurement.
{"formula": "Rb5Au2OCl", "space_group": "Immm", "property": "spin–orbit splittings at the band edges", "method": {"name": "r²SCAN with spin–orbit coupling", "program": "dft", "known_error": "In our tests on 11 semiconductors with no atom heavier than tellurium, r²SCAN's split-off energies were typically 5% under the measured ones (in Carrier and Wei, arXiv:cond-mat/0403409), while its gaps are usually too narrow, and its spin splittings have had only one test against measurement (Sakano et al., arXiv:1205.3005)."}, "notes": ["The bands, and so the gap, were made self-consistent with spin–orbit coupling, with no atom moved.", "The crystal has an inversion, which with time reversal keeps every level twofold, so no band's spins are split.", "Coordinates of k are in the reciprocal axes of the conventional cell."], "caution": "The crystal's structure or ground state is in some doubt; see the notes after the results.", "structure": {"cell": {"a": 5.257, "b": 7.44, "c": 16.371}, "sites": [["Rb", "2a", 0, 0, 0], ["Rb", "8l", 0, 0.2482, 0.3827], ["Au", "4i", 0, 0, 0.2064], ["O", "2b", 0, 0.5, 0.5], ["Cl", "2d", 0.5, 0, 0.5]], "relaxed_in": "r²SCAN+rVV10", "starting_structure": "a calculated one from the Alexandria database"}, "values": {"r²SCAN_gap_without_the_coupling_eV": 1.08, "r²SCAN_gap_with_the_coupling_eV": 1.02, "valence_top_at": "near k = (0, 0.33, 1)", "conduction_bottom_at": "zone-boundary point k = (0.5, 0.5, 0)", "valence_spin_splitting_meV": 0, "valence_spin_splitting_coefficient_α_eV_Å": 0, "conduction_spin_splitting_meV": 0, "conduction_spin_splitting_coefficient_α_eV_Å": 0}, "ground_state": {"method": "r²SCAN+rVV10", "program": "dft", "energy_above_hull_meV_per_atom": 84, "magnetic_order": "none"}, "notes_on_the_results": {"notes": ["Without the coupling, neither edge is a threefold level that lies clear of the other bands, so no split-off energy is given.", "The remaining notes are on the crystal's structure and ground state.", "In our tests on compounds of Rh, Ir, Pd, Pt or Au with oxygen or a halogen, so narrow a gap in r²SCAN+rVV10 was typically 45 to 65% narrower than HSE06's, which may itself be too wide."]}, "run_times": {"this_property": ["r²SCAN single point, 2 runs (9 atoms): 7 s (36 k-points) and 15 s (135 k-points) on 4 vCPUs (Intel Xeon).", "r²SCAN single point with band energies, 2 runs (9 atoms, 36 k-points): 15 s (bands at 34 k-points) and 17 s (bands at 61 k-points) on 4 vCPUs (Intel Xeon).", "r²SCAN+SOC single point with band energies (9 atoms, 36 k-points, with a search for the band edges over many further k-points): 21 s on 16 vCPUs (Intel Xeon).", "Together these used 9.2 vCPU-minutes."]}}